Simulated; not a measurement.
{"formula": "La2AgGa", "space_group": "P4/mmm", "property": "orbital make-up of the electronic states", "method": {"name": "r²SCAN, with Löwdin's projections of the states", "program": "our DFT code", "known_error": "In our tests on 61 crystals, our DFT code and VASP agreed within 0.05 eV on a centre and 1 point on a share nine times in ten, but another choice of orbitals often changes a share by 10 to 60% of itself, and typically moves a centre by 0.1 eV, or by 0.3 for an early metal's d and 0.7 for a metal's p."}, "notes": ["Our DFT code projects the states on free atoms' orbitals, made orthogonal by Löwdin's method, and our own script averages over energy, so counts and shares are approximate.", "A shell's centre is the mean energy of the middle 80% of its filled states, over all its element's atoms, and its marks are the means around their 10% and 90% points. Its count includes its share of the bonds, so a formally empty shell has one too.", "Energies are from the Fermi level, and states are counted down to −12 eV, or −17 for La 5d, Ga 4s and Ga 4p. A shell may have gaps between its marks, so its centre is a mean and needn't be a level. Weight in a distant band can pull a mark far out, and the centre too.", "Densities of states are of both spins, and are converged to about 5%, except beside narrow peaks and in dips. Those at the Fermi level are averaged over about 0.1 eV, so beside a steep edge they take in its tail.", "The rest of the states lies in shells that aren't named, such as most elements' outer s, or in no orbital, as between the atoms. Most metals' empty p shells aren't projected on, so their neighbours' counts and shares take in part of that weight.", "The d shell of La is wide enough to take in part of the neighbours' states, so its weight in the filled states and at the Fermi level can be too high.", "The f shell of La is empty in the free atom, so its count is mixed in from other states, and its weight in the filled states and at the Fermi level depends much on the projection."], "caution": "The crystal's structure or ground state is in some doubt; see the notes after the results.", "values": {"filled_shells": {"La 5d": {"electrons_per_atom": 2.2, "centre_eV": -1.79, "lower_mark_eV": -5.4, "upper_mark_eV": -0.3}, "La 4f": {"electrons_per_atom": 0.2, "centre_eV": -1.24, "lower_mark_eV": -4.7, "upper_mark_eV": -0.2}, "Ag 4d": {"electrons_per_atom": 9.7, "centre_eV": -5.0, "lower_mark_eV": -5.2, "upper_mark_eV": -4.7}, "Ga 4s": {"electrons_per_atom": 1.2, "centre_eV": -5.93, "lower_mark_eV": -6.6, "upper_mark_eV": -4.1}, "Ga 4p": {"electrons_per_atom": 1.9, "centre_eV": -1.42, "lower_mark_eV": -3.2, "upper_mark_eV": -0.4}}, "states_at_the_fermi_level_per_eV_per_atom": 0.61, "mean_states_per_eV_per_atom_in_ranges_from_the_fermi_level": {"−1.5 to 0 eV": 0.71, "−0.3 to 0 eV": 0.69, "0 to 0.3 eV": 0.73, "0 to 1.5 eV": 1.17}, "shares_at_the_fermi_level_percent": {"La 5d": 59, "Ga 4p": 18, "La 4f": 8, "Ag 4d": 2, "Ga 4s": 1, "the rest": 13}, "states_at_the_fermi_level_per_eV_per_atom_of_its_element": {"La 5d": 0.72, "La 4f": 0.098, "Ag 4d": 0.041, "Ga 4s": 0.03, "Ga 4p": 0.44}}, "structure": {"cell": {"a": 3.738, "c": 7.796}, "sites": [["La", "2g", 0, 0, 0.2585], ["Ag", "1c", 0.5, 0.5, 0], ["Ga", "1d", 0.5, 0.5, 0.5]], "relaxed_in": "r²SCAN", "starting_structure": "a calculated one from the Alexandria database"}, "ground_state": {"method": "r²SCAN", "program": "our DFT code", "energy_above_hull_meV_per_atom": 24, "magnetic_order": "ferromagnetic"}, "notes_on_the_results": {"notes": ["Within 1.5 eV of the Fermi level the density of states, per eV and atom and averaged over about 0.1 eV, is highest (1.79) at +1.10 eV. Within 1.5 eV of the Fermi level it is lowest (0.41) at −1.20 eV.", "The remaining notes are on the crystal's structure and ground state.", "DFT often gives a metal weak moments that the real one lacks, so this one's may not be real."]}, "run_times": {"this_property": ["Our DFT code, r²SCAN single point with density of states (4 atoms, 500 k-points, 2,916-point k-mesh for the density of states, spin-polarised): 22 s on 16 vCPUs (AMD EPYC)."]}}